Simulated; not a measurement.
{"formula": "CrVS3", "space_group": "P2_1/m", "property": "lattice thermal conductivity", "of": {"temperature_K": 300}, "method": {"name": "the phonons' Boltzmann equation with three-phonon, four-phonon and isotope scattering but none by spins, and wave-like tunnelling between branches, on forces from r²SCAN", "program": "The DFT code, phono3py 4.13 and FourPhonon 1.3, with our own scripts for the force constants", "known_error": "In our test of r²SCAN near 300 K on 44 crystals that are bonded in three dimensions, it lay typically 13% above single crystals' measured values and 50% above polycrystals', and one in ten was off by a factor of 2. None of those was a metal or a magnet, or held hydrogen."}, "notes": ["The conductivity is a mean over directions, for the perfect lattice as it is at 0 K, whether or not that survives to this temperature.", "The force constants were fitted to the forces in 70 randomly displaced supercells, with Born charges found by perturbation theory with PBEsol+U, on the crystal as relaxed in that, with a U of 2.8 eV on Cr and 2.4 eV on V.", "The forces are those of the antiferromagnetic state that was calculated, at 0 K. Heat that the spins carry is left out, and so is their scattering of phonons. That scattering would lower the lattice's part, above all where the spins are disordered. In our test at 300 K, MnF₂, MnO and MnTe, and NiO and Fe₂O₃ with a U, came out at 0.7 to 1.4 times their measured conductivities, but Cr₂O₃ at 3.4 times.", "The strongest bonds set the cubic forces' share, which says little of a loosely held atom.", "The carriers' medians are weighted by the heat that each mode carries, and that of the free path needn't be the product of the other two. These medians follow whichever modes still carry the heat, so more scattering can raise them.", "The carriers' speed along a direction is only its part that way, and the figures that name no direction are of the mean.", "Branches are counted from the lowest at each wavevector.", "The phonons' mesh has 945 wavevectors, and a listed mode's share of the heat is that of all its equivalent wavevectors together. The modes nearest Γ also stand for the longer waves that the mesh misses, so their shares, and those of the lowest frequencies, depend on the mesh.", "Tunnelling between branches is in the conductivity, and is left out of the shares of the heat and of the medians.", "The grains' walls are taken to scatter every phonon. The values by axis within one grain include tunnelling.", "The crystal is taken as perfectly ordered, and any mixing of its elements on one kind of site, as in a solid solution, would usually lower the conductivity, and greatly if their masses differ widely.", "An element's sites are numbered in the order in which the structure lists them.", "The heat capacity and the diffusivity too are the vibrations' alone.", "Wavevectors q are in the reciprocal axes of the conventional cell.", "The remaining notes are on the crystal's structure and ground state.", "r²SCAN can choose the wrong magnetic order, or give one to a crystal that really has none."], "caution": "The crystal's structure or ground state is in some doubt; see the notes after the results.", "structure": {"cell": {"a": 6.064, "b": 3.474, "c": 8.559, "beta": 104.83}, "sites": [["Cr", "2e", 0.2362, 0.25, 0.4884], ["V", "2e", 0.3805, 0.25, 0.8586], ["S", "2e", 0.5352, 0.25, 0.3413], ["S", "2e", 0.7523, 0.25, 1.0028], ["S", "2e", 0.9859, 0.25, 0.6616]], "relaxed_in": "r²SCAN", "starting_structure": "a calculated one from the Alexandria database"}, "values": {"conductivity_W_per_m_K": 11, "conductivity_by_axis_W_per_m_K": {"a": 8.3, "b": 17, "c": 7.4}, "principal_conductivities_W_per_m_K": [7.0, 9.3, 17], "isotopically_pure_conductivity_W_per_m_K": 11, "conductivity_in_100_nm_grains_W_per_m_K": 6.6, "conductivity_by_axis_within_one_100_nm_grain_W_per_m_K": {"a": 4.3, "b": 11, "c": 3.9}, "frequency_below_which_heat_is_carried_in_100_nm_grains_cm-1": {"50%": 93, "90%": 198}, "percent_of_heat_by_the_lowest_three_branches_in_100_nm_grains": 66, "lattice_thermal_diffusivity_mm2_per_s": 5.3, "isochoric_heat_capacity_MJ_per_m3_K": 2.09, "heat_carriers": {"median_free_path_nm": 62, "median_speed_km_per_s": 3.2, "median_lifetime_ps": 18, "percent_of_heat_capacity_that_carries_half_the_heat": 1.4}, "heat_carriers_along_the_best_direction": {"median_speed_km_per_s": 2.5, "median_lifetime_ps": 13, "percent_of_heat_capacity_that_carries_half_the_heat": 1.5}, "heat_carriers_along_the_worst_direction": {"median_speed_km_per_s": 2.2, "median_lifetime_ps": 26, "percent_of_heat_capacity_that_carries_half_the_heat": 0.37}, "frequency_below_which_heat_is_carried_cm-1": {"50%": 73, "90%": 170}, "percent_of_heat_by_frequency_cm-1": {"0 to 25": 6, "25 to 50": 23, "50 to 75": 24, "75 to 100": 18, "100 to 125": 11, "125 to 150": 5, "150 to 175": 4, "175 to 200": 4, "200 to 225": 3, "over 225": 3}, "percent_of_heat_by_branch": {"1": 27, "2": 24, "3": 26, "4": 5, "5": 3, "6": 2, "7 to 30": 12}, "modes_that_carry_the_most_heat": [{"branch": 3, "at": "q = (0, 1/15, 0)", "equivalent_wavevectors": 2, "frequency_cm-1": 42, "speed_km_per_s": 6.5, "lifetime_ps": 64, "percent_of_heat": 2.5}, {"branch": 3, "at": "q = (1/9, 0, 0)", "equivalent_wavevectors": 2, "frequency_cm-1": 34, "speed_km_per_s": 5.3, "lifetime_ps": 92, "percent_of_heat": 2.2}, {"branch": 3, "at": "q = (1/9, 1/15, 0)", "equivalent_wavevectors": 4, "frequency_cm-1": 56, "speed_km_per_s": 6.2, "lifetime_ps": 31, "percent_of_heat": 1.8}, {"branch": 1, "at": "q = (1/9, 0, −1/7)", "equivalent_wavevectors": 2, "frequency_cm-1": 21, "speed_km_per_s": 3.0, "lifetime_ps": 230, "percent_of_heat": 1.8}, {"branch": 3, "at": "q = (0, 0, 1/7)", "equivalent_wavevectors": 2, "frequency_cm-1": 33, "speed_km_per_s": 5.8, "lifetime_ps": 60, "percent_of_heat": 1.6}, {"branch": 2, "at": "q = (0, 1/15, 1/7)", "equivalent_wavevectors": 4, "frequency_cm-1": 32, "speed_km_per_s": 3.7, "lifetime_ps": 68, "percent_of_heat": 1.4}, {"branch": 3, "at": "q = (1/9, 1/15, −1/7)", "equivalent_wavevectors": 4, "frequency_cm-1": 54, "speed_km_per_s": 5.5, "lifetime_ps": 32, "percent_of_heat": 1.4}, {"branch": 1, "at": "q = (0, 1/15, 1/7)", "equivalent_wavevectors": 4, "frequency_cm-1": 27, "speed_km_per_s": 3.3, "lifetime_ps": 88, "percent_of_heat": 1.4}], "heat_capacity_weighted_anharmonic_linewidth_percent_of_frequency": 0.8, "cubic_forces_at_classical_thermal_displacements_percent_of_harmonic": 16, "four_phonon_percent_of_heat_carrying_phonons_scattering": 3, "tunnelling_percent_of_conductivity": 1}, "ground_state": {"method": "r²SCAN", "program": "dft", "energy_above_hull_meV_per_atom": 11, "magnetic_order": "antiferromagnetic"}, "notes_on_the_results": {"notes": ["The direction of the lowest principal value lies 25° from c.", "The conductivity would be 3% higher without four-phonon scattering, and 2% lower in the relaxation-time approximation.", "Our own correction for the longest sound waves, which phono3py's mesh samples poorly, gives 11% of the conductivity.", "By the fitted force constants, the lowest optical mode at Γ is 111 cm⁻¹, moving the atoms mostly along b, with 36% of its kinetic energy on V, 35% on S (19% on S2 and 13% on S3) and 29% on Cr; and the lowest mode of the waves that double the cell, at q = (0, 0, 1/2), is 53 cm⁻¹, moving the atoms mostly along a, with 51% of its kinetic energy on S (23% on S3 and 21% on S1) and 40% on Cr. A mode can be low because its atoms are heavy, so these shares needn't show which atom is held most loosely.", "A separate calculation of its harmonic spectrum, by frozen waves, found no imaginary mode at its own wavevectors.", "The remaining notes are on the crystal's structure and ground state.", "Without a U, the gap in r²SCAN of a compound with moments on an open d shell can be several times too narrow."]}, "run_times": {"this_property": ["Drawing of randomly displaced supercells: 2 s on 4 vCPUs (AMD EPYC).", "r²SCAN single point, 74 runs (spin-polarised): from 58 s (60 atoms, 18 k-points) to 4.6 min (100 atoms, 12 k-points) on 16 vCPUs, summing to 2.6 h.", "PBEsol+U single point, 4 runs (20 atoms, spin-polarised): from 10 s (18 k-points, light settings) to 17 s (32 k-points) on 4 vCPUs (AMD EPYC), summing to 48 s.", "PBEsol+U single point, 2 runs (20 atoms, spin-polarised): 12 s (128 k-points) and 14 s (108 k-points) on 16 vCPUs (AMD EPYC).", "PBEsol+U search for the lowest filling of the orbitals, 2 runs (20 atoms, 15 k-points, spin-polarised, light settings): 6 to 8 s each on 4 vCPUs (AMD EPYC).", "PBEsol+U relaxation (20 atoms, 60 k-points, spin-polarised, 6 steps): 17 s on 16 vCPUs (AMD EPYC).", "PBEsol+U single point with band energies, 2 runs (20 atoms, 108 k-points, spin-polarised): 19 s (bands at 29 k-points) and 29 s (bands at 119 k-points) on 16 vCPUs (AMD EPYC).", "PBEsol+U DFPT permittivity and Born charges with their ground state (20 atoms, 108 k-points, further k-points of its own for the field's response, spin-polarised): 2.3 min on 16 vCPUs (AMD EPYC).", "phono3py and FourPhonon, phonon Boltzmann transport with three-phonon scattering and randomly sampled four-phonon processes, after a fit of force constants to given forces (10 atoms, 945 three-phonon q-points): 5.1 min on 16 vCPUs (AMD EPYC).", "Together these used 44 vCPU-hours."]}}